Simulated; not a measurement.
{"property": "XPS core-level shifts at a defect", "host": "SiGe, ordered as zinc blende (the real alloy is random)", "formula": "SiGe", "space_group": "F-43m", "defect": "an interstitial B", "symbol": "B_i(+1)", "charge": 1, "series": ["Core-level shifts of B in SiGe, ordered as zinc blende (the real alloy is random)", "Core-level shifts of the host's atoms around an interstitial guest in SiGe, ordered as zinc blende (the real alloy is random)"], "method": "Every value is calculated by DFT, and not measured, in the plane-wave PAW program VASP 6.6.1. The cell has 216 sites, on a lattice from r²SCAN in our DFT code, with one mean-value k-point, a cutoff of 410 eV, a finer grid for the density than usual and the PAW files B_GW, Ge_GW and Si_GW. The Ge that gets a hole has Ge_d_GW instead, whose d shell is in the valence, both with the hole and without, but not in the relaxation or the table of atoms. The start is the lowest state of this charge in an earlier search of many sites, shapes and spins, in r²SCAN and HSE06. Its relaxation is in the meta-GGA r²SCAN, as a closed shell. That state's bonds, charges and core levels are used to choose at most three atoms, within 5.5 Å of the defect. On that structure, r²SCAN, the screened hybrid HSE06 and the GGA PBEsol give each one's binding energy as the difference of two total energies (ΔSCF), without and with a whole core hole. Its electron leaves the cell, the valence electrons relax, and the atoms and the other core electrons are held. The hole has no spin, and there is no spin–orbit coupling. Such an energy holds a constant of the PAW file, so only its shift is given, from a reference in the same supercell. Our own code aligns each cell with the perfect one by its far atoms' core levels, and takes out the potential of a charged defect's images, as Kumagai and Oba's point charges (Phys. Rev. B 89, 195205) in the crystal's calculated static permittivity. Bader charges are from critic2, with the smooth valence density summed in the whole density's basins, so they can differ from all-electron ones. The warm-ups start from neutral atoms' density, which in a charged cell draws a harmless warning from VASP's mixer (BRMIX).", "definitions": "A positive shift is to a higher binding energy. It's that between two peaks of one sample, with one Fermi level, in the limit of few defects. A defect that moves the Fermi level also moves all the peaks together, which isn't counted. A charged defect's own potential is counted, with no screening by free carriers or by a nearby defect of the other sign. The initial-state part is from the Kohn–Sham core level in the ground state, and the screening part is the rest, which is negative where the electrons screen the hole better than at the reference. The final state is the one that an SCF with a closed shell reached, and there are no satellites, widths or intensities. Few atoms lie beside a dilute defect, so a shift doesn't show that its peak could be seen. A small v is a vacancy.", "lab_check": "This method missed its lab check, whose mark was a mean miss of 25%. On 36 shifts of a host's atom with one or two known bonds changed, r²SCAN's mean miss was 0.63 eV, or 56% of the measured shifts' mean size (59% in HSE06 and 52% in PBEsol). Of the 34 that were measured at 0.3 eV or more, it gave 33 the right sign and 1 almost no shift, but it gave the smaller shift of Si–H in silicon the wrong sign. All are lines of O, C, Si, Ge or As, so no metal's line was checked, and none was measured at a lone defect in a bulk crystal. They are of the same bond at a surface, at an interface or in a film, where its strain, screening and charge differ. Our shift was too large in 13 of the 14 where our defect was charged (mostly O–H), and too small in 15 of the 22 where it was neutral. On 6 shifts between two forms of a guest, mostly in heavily doped or implanted samples, r²SCAN's mean miss was 2.55 eV (89%), with every sign right. Most of that miss is from two shifts in SiO₂ between forms of opposite charge, which it made about 2.5 times too large.", "known_error": "In our tests in r²SCAN, a cell about twice as large moved 35 shifts at 16 charged defects by a mean 0.02 eV (1.5% of their mean size) and at most 0.08, and 12 shifts at 6 neutral ones by a mean 0.04 eV (6%) and at most 0.15, at a deep defect in silicon. A cutoff of 600 eV with harder PAW files for the light elements moved 20 shifts by a mean 0.01 eV (0.7%). Like atoms' core levels in the perfect cells differ by up to 0.04 eV, and mostly by under 0.01, so a shift of under 0.1 eV means little. Searching 47 defects again, with three times the random moves, found a state that was over 0.1 eV lower at 5 of their 154 stable charges (3%), all in oxides.", "notes": ["With one k-point, atoms that should be alike beside a deep defect in silicon can differ in their places and shifts, and the most shifted of them is the one given. This host's narrow gap probably gives it the same error.", "In our test on one pair of gas molecules, the frozen core of this PAW file for B made the B 1s shift 7% larger than all-electron ΔSCF's in PySCF.", "In our tests on a few gas molecules, the frozen core of this PAW file for Si made Si 2p shifts about 10% larger than all-electron ΔSCF's in PySCF with bonds to F or Cl, and about 20% with bonds to O."], "lines": [{"line": "B 1s", "atom": "B2", "which": "the defect's own B", "neighbours_in_r²SCAN": "1 Si at 2.02 Å and 4 Ge at 2.15 to 2.34 Å", "against": "the line of B_Ge(-1) in the same crystal", "shift_eV": {"r²SCAN": 1.68, "HSE06": 1.71, "PBEsol": 1.55}, "agreement_between_methods": "The three methods agree on the sign. They span 0.16 eV, or 10% of their mean size.", "parts_in_r²SCAN_eV": {"initial_state": 2.0, "screening": -0.32}, "alignment_and_images_included_in_r²SCAN_eV": 0.42, "reference_sites_in_r²SCAN": [{"neighbours": "4 Si at 2.08 to 2.09 Å"}]}, {"line": "Si 2p", "atom": "Si1", "which": "part of the defect itself, on no site of Si's own or sharing one", "neighbours_in_r²SCAN": "1 B at 2.02 Å, 3 Si at 2.56 to 2.57 Å and 3 Ge at 2.58 Å", "against": "the line of Si in the perfect crystal", "shift_eV": {"r²SCAN": 1.09, "HSE06": 1.22, "PBEsol": 0.97}, "agreement_between_methods": "The three methods agree on the sign. They span 0.25 eV, or 23% of their mean size.", "parts_in_r²SCAN_eV": {"initial_state": 0.97, "screening": 0.12}, "alignment_and_images_included_in_r²SCAN_eV": 0.2, "reference_sites_in_r²SCAN": [{"neighbours": "4 Ge at 2.40 Å", "Bader_charge_e": 0.35}]}, {"line": "Ge 2p", "atom": "Ge3", "which": "the Ge whose bonds the defect changes most, or one of several such, which is on or near a site of its own, 2.1 Å from the nearest part of the defect", "neighbours_in_r²SCAN": "1 B at 2.15 Å and 3 Si at 2.43 Å", "against": "the line of Ge in the perfect crystal", "shift_eV": {"r²SCAN": 0.35, "HSE06": 0.37, "PBEsol": 0.31}, "agreement_between_methods": "The three methods agree on the sign. They span 0.06 eV, or 17% of their mean size.", "parts_in_r²SCAN_eV": {"initial_state": 0.33, "screening": 0.02}, "alignment_and_images_included_in_r²SCAN_eV": 0.2, "reference_sites_in_r²SCAN": [{"neighbours": "4 Si at 2.40 Å", "Bader_charge_e": -0.35}]}], "structure_in_r²SCAN": {"shape": "One Si lies between the sites, with 1 B at 2.02 Å, 3 Si at 2.56 to 2.57 Å and 6 Ge at 2.58 to 3.09 Å. One B lies on a 4-fold site of Si, with 1 Si at 2.02 Å and 4 Ge at 2.15 to 2.34 Å. Those two atoms are 2.02 Å apart.", "largest_force_eV_per_Å": 0.03, "triplet_above_the_closed_shell_at_this_structure_and_k_point_eV": 1.06, "references": {"B_Ge(-1)": "One B lies on a 4-fold site of Ge, with 4 Si at 2.08 to 2.09 Å."}, "primitive_cell_Å": ["2.7734 -2.7734 0.0000", "-2.7734 0.0000 -2.7734", "2.7734 2.7734 0.0000"], "supercell_matrix": [[3, 6, 3], [3, 0, 3], [3, 0, -3]], "nearest_image_Å": 16.6}, "run_times": ["r²SCAN relaxation in VASP, with core levels and a triplet's single point, 2 runs (216 to 217 atoms): 1,499 to 1,810 s each on 16 vCPUs (AMD EPYC).", "r²SCAN relaxation of the perfect cell in VASP, with core levels (216 atoms): 697 s on 16 vCPUs (AMD EPYC).", "r²SCAN single point in VASP, and its Bader charges in critic2, 3 runs (216 to 217 atoms): 841 to 1,366 s each on 16 vCPUs (AMD EPYC, Intel Xeon).", "r²SCAN single points without a core hole and with each, in VASP, from a semilocal warm-up, 5 runs (216 to 217 atoms): 925 to 1,522 s each on 16 vCPUs (AMD EPYC, Intel Xeon).", "HSE06 single point without a core hole, in VASP, from a semilocal warm-up, 5 runs (216 to 217 atoms): 1,481 to 2,114 s each on 16 vCPUs (AMD EPYC, Intel Xeon).", "HSE06 single point with a core hole, in VASP, from a semilocal warm-up, 6 runs (216 to 217 atoms): 1,347 to 2,635 s each on 16 vCPUs (AMD EPYC, Intel Xeon).", "PBEsol single points without a core hole and with each, in VASP, from a semilocal warm-up, 5 runs (216 to 217 atoms): 280 to 636 s each on 16 vCPUs (AMD EPYC, Intel Xeon).", "PBEsol single point without a core hole, in VASP, from a semilocal warm-up (216 atoms): 227 s on 16 vCPUs (Intel Xeon)."]}